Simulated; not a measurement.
{"formula": "TiTcCoGe", "space_group": "F-43m", "property": "band gap", "method": {"name": "HSE06, without phonons or spin–orbit coupling, but for the values that name the coupling", "program": "dft", "known_error": "In our tests on eight compounds of Cr, Fe, Co or Ni without moments, HSE06's gap was always wider than the measured one, by 0.5 to 2.3 eV, about as much as it lay above plain r²SCAN's."}, "notes": ["The change that spin–orbit coupling makes to the gap is from HSE06 made self-consistent with it.", "The remaining notes are on the crystal's structure and ground state.", "r²SCAN puts the magnetic metals Cr, Fe and Co too low in energy beside many of their compounds, so one that has been made can seem unstable, most of all where that element is among its competing phases."], "values": {"band_gap_eV": 0.89, "gap_type": "direct", "valence_top_at": "Γ", "conduction_bottom_at": "Γ", "least_direct_gap_eV": 0.89, "band_gap_with_spin_orbit_eV": 0.87, "least_direct_gap_with_spin_orbit_eV": 0.87}, "structure": {"cell": {"a": 5.943}, "sites": [["Ti", "4a", 0, 0, 0], ["Tc", "4c", 0.25, 0.25, 0.25], ["Co", "4d", 0.75, 0.75, 0.75], ["Ge", "4b", 0.5, 0.5, 0.5]], "relaxed_in": "r²SCAN", "starting_structure": "a calculated one from the Open Quantum Materials Database"}, "ground_state": {"method": "r²SCAN", "program": "dft", "energy_above_hull_meV_per_atom": 69, "band_gap_eV": 0.14, "magnetic_order": "none"}, "run_times": {"this_property": ["HSE06 single point with band energies, 2 runs (4 atoms, 7×7×7 k-mesh, bands at 2 k-points): 9 to 13 s each on 16 vCPUs.", "r²SCAN+SOC single point with band energies (4 atoms, 6×6×6 k-mesh, with a search for the band edges over many further k-points): 11 s on 4 vCPUs (Intel Xeon).", "HSE06+SOC single point (4 atoms, 7×7×7 k-mesh): 81 s on 16 vCPUs (Intel Xeon).", "HSE06+SOC single point with band energies (4 atoms, 7×7×7 k-mesh, bands at 2 k-points): 2.1 min on 16 vCPUs (Intel Xeon).", "Together these used 62 vCPU-minutes."]}}